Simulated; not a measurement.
{"property": "capture of carriers at a defect's level", "host": "α-Al₂O₃", "formula": "Al2O3", "space_group": "R-3c", "defect": "C on a site of Al next to an interstitial O", "symbol": "C_Al–O_i", "level": "(-1/-2)", "series": ["Capture at the levels of C_Al–O_i in α-Al₂O₃", "Capture at the (-1/-2) level of C_Al in α-Al₂O₃, alone and with a neighbouring defect", "Capture at the (-1/-2) level of O_i in α-Al₂O₃, alone and with a neighbouring defect"], "method": "Every value is calculated by DFT, and not measured, in our plane-wave PAW DFT code. Each is under its method's name: the screened hybrid HSE06; DD-r²SCAN, which is r²SCAN with a share of 1/ε∞ = 0.322 of unscreened exact exchange; the middle-range hybrid HISS; or plain r²SCAN, whose gap is too narrow. The cell has 190 sites, on r²SCAN's lattice, with one mean-value k-point and smooth cutoffs centred on 510 eV (HSE06 and HISS) and 540 eV (DD-r²SCAN and r²SCAN). Each charge's start came from a search of many sites, shapes and spins in r²SCAN and HSE06, on an earlier build. HSE06 relaxed those starts. To find two states that a downhill path joins, one charge's structure is then given the other charge and relaxed. Each method relaxed both states at those spins, and followed each along the line through the minima, with closed shells kept unpolarised. Lower electronic states were searched for at both minima's structures, and not at the other points. The points take a looser SCF tolerance than the default, which moved a test's energy by under 0.2 meV. Where the carrier leaves its orbital on the defect, the difference of the two curves is extended as a straight line. Levels have Kumagai and Oba's correction (Phys. Rev. B 89, 195205), and count from that method's own band edges. The ions beyond the cell are added, as a second vibration that a point charge displaces, to the relaxation energies, Huang–Rhys factors, light, barriers and cross-sections. Cross-sections follow Alkauskas, Yan and Van de Walle (Phys. Rev. B 90, 075202), on each method's anharmonic curves. All take HSE06's electron–phonon coupling with the bands within 26 meV of the edge, uncorrected for the cell's charge, and a point charge's Sommerfeld factor at HSE06's harmonic mean mass. That analysis is by our own code. There is no spin–orbit coupling, dispersion term, vibrational entropy or narrowing of the gap by vibrations.", "lab_check": {"result": "This kind missed most of the marks that were set before it was compared with measurements. Only its levels passed. The figures are HSE06's, mostly for Si, Ge and GaN, and no gate oxide or silicon nitride was checked.", "levels": "Passed in HSE06 and DD-r²SCAN, and missed in the other two. 55 of 57 were found, and missed by 0.13 eV on average (10% of the gap), and by up to 0.67. DD-r²SCAN's missed by 0.13, HISS's by 0.18 and r²SCAN's by 0.28. Differences within a host missed by 0.14 eV, which is 90% of their mean size, though those over 0.2 eV had the right sign in 93% of pairs. The only three in oxides (Ga₂O₃ and ZnO) were all about 0.4 eV too shallow (34 to 71% of their depth). HSE06's gaps of GaN and AlN are 8% too narrow, and the other hybrids' 5 to 16% too wide. Oxides' gaps may be further off.", "relaxation_energies": "Missed. 20 were too large by 0.17 eV on average (53% of the measured mean), as an offset and not a factor, and the other hybrids' were larger still. In GaN about 0.07 eV of that comes from how the measured ones are defined. Changes within a host were good to 28%, and those over 0.1 eV had the right sign in 96% of pairs. Ten phonon energies were 37% too low, largely as they leave out the ions beyond the cell.", "light": "Missed. All 16 energies were too low, by 0.45 eV on average (17%; DD-r²SCAN's missed by 12% and HISS's by 11%) and by up to 1.3 in ZnO, though changes over 0.2 eV within a host all had the right sign. Ten widths in GaN were within 11% on average, but their order was unreliable.", "cross_sections": "Missed badly. 30 of 44 got a value. The 16 that release under three times their relaxation energy were off by a median factor of 10, and by up to 10⁵. The other 14 were off by a median factor of about 6,000, and by up to 10¹⁰ or more, nearly all too low, as were all 7 at attractive centres.", "barriers": "Missed. The cross-sections' own had a value for only 11, which missed by 0.02 eV on average, or as much as their size. Of the 16 classical barriers on the curves, 8 were under 0.1 eV, and the rest were 0.12 to 2.3 eV. So a high barrier or a small cross-section here doesn't show that the real capture is slow."}, "known_error": "A random sample, of 69 levels of 25 defects, was repeated in HSE06 in a cell about twice as large, at one k-point. In gaps over 2 eV the levels moved by 0.3% of the gap on average, the relaxation energies by 1.5% of their mean and the barriers by 5% of theirs. In narrower gaps those were 1.3%, 7% and 27%, the last mostly in a few cases. Cross-sections typically moved under twofold, but at worst by over 10⁵ (in Ge). By the later, fuller set of those repeats, about one in nine distances between the minima, and one in seven Huang–Rhys factors, moved by 10% or more. Searching 26 crossings in all coordinates changed their barriers by about 20% of their mean, and lowered 5 by over 0.1 eV. In a small cell, VASP's HSE06 repeated 172 sums of the two relaxation energies to 0.3% of their mean in the wider gaps, and to 0.5% in the narrower. In one more it ended in another electronic state, and was 55% higher. A barrier that rests on an extended curve is rough. Searching 61 defects again, with three times the random moves, found a lower state at 7 of their 183 stable charges (4%).", "definitions": "Q is the mass-weighted distance along the straight line from the higher charge's minimum (x = 0) to the lower's (x = 1). A charge's relaxation energy is its energy at the other's structure above its own minimum. Its phonon energy is from the cell's curvature along Q about that minimum, and its Huang–Rhys factor counts the phonons in its relaxation. A barrier on the curves is the least classical energy at which the two states meet, with the carrier at its band's edge. Tunnelling or a crossing off the line can make a real activation energy far lower, and a repulsive centre's field adds to it. Marcus's is (released − λ)²/4λ, for the mean relaxation energy λ, where the two are within twofold. A capture is inverted if it releases more than the final charge's relaxation energy. Light's energies are vertical ones, between the level and that band's edge. They're given where they lie in the gap and both charges keep the carrier on the defect, and don't show that it glows. A width is at half height, for a Gaussian. It takes one vibration along the line for all those in the cell, and so is narrower than they would give wherever soft and stiff ones both take part. A cross-section is for direct capture by many phonons alone, into one final structure, and is the coefficient over √(3kT/m), with the density-of-states mass. It leaves out capture through excited or hydrogen-like states, other vibrations, Auger capture and light, so a real one can be far larger. The carrier is taken to be in its band, though many oxides trap holes by themselves. A host's atom between the sites, with an empty site beside it, has sometimes just swung aside by about 1 Å, with its bonds whole. A small v is a vacancy.", "notes_with_values_in_HSE06_unless_they_name_another_method": ["Some of these results are doubtful; see the notes after them."], "band_gap_eV": {"HSE06": 8.11, "DD-r²SCAN": 10.15, "HISS": 9.45, "r²SCAN": 7.15}, "level_above_valence_band_eV": {"HSE06": 6.12, "DD-r²SCAN": 7.05, "HISS": 6.77, "r²SCAN": 5.09}, "distance_between_the_minima_u½Å": {"HSE06": 4.71, "DD-r²SCAN": 4.97, "HISS": 4.98, "r²SCAN": 4.5}, "longest_move_of_an_atom_Å": {"HSE06": 0.76, "DD-r²SCAN": 0.8, "HISS": 0.8, "r²SCAN": 0.71}, "part_of_each_relaxation_energy_from_ions_beyond_the_cell_eV": 0.39, "states": [{"charge": -1, "net_spin_μB": 0, "structure_in_HSE06": "One O lies 0.64 Å from a 6-fold site of Al, with 1 C at 1.16 Å and 6 O at 2.11 to 2.73 Å. One C lies 0.89 Å from a 6-fold site of Al, with 3 O at 1.16 to 1.39 Å. Those two atoms are 1.16 Å apart.", "relaxation_energy_eV": {"HSE06": 3.53, "DD-r²SCAN": 3.87, "HISS": 3.99, "r²SCAN": 3.04}, "phonon_energy_meV": {"HSE06": 80, "DD-r²SCAN": 82, "HISS": 84, "r²SCAN": 75}, "Huang_Rhys_factor": {"HSE06": 43.0, "DD-r²SCAN": 46.0, "HISS": 46.0, "r²SCAN": 39.0}}, {"charge": -2, "net_spin_μB": 1, "structure_in_HSE06": "One O lies between the sites, with 1 C at 1.15 Å, 6 O at 2.15 to 2.42 Å and 2 Al at 2.40 to 2.68 Å. One C lies 0.80 Å from a 6-fold site of Al, with 2 O at 1.15 to 1.34 Å. Those two atoms are 1.15 Å apart.", "relaxation_is_a_rough_one_from_an_extended_curve_in": "HSE06 and r²SCAN", "relaxation_energy_eV": {"HSE06": 4.2, "DD-r²SCAN": 3.45, "HISS": 3.33, "r²SCAN": 4.21}, "phonon_energy_meV": {"HSE06": 42, "DD-r²SCAN": 42, "HISS": 43, "r²SCAN": 42}, "Huang_Rhys_factor": {"HSE06": 94.0, "DD-r²SCAN": 76.0, "HISS": 72.0, "r²SCAN": 94.0}}], "electron_capture": {"reaction": "C_Al–O_i(-1) + e⁻ → C_Al–O_i(-2)", "centre": "repulsive", "energy_released_eV": {"HSE06": 1.99, "DD-r²SCAN": 3.1, "HISS": 2.67, "r²SCAN": 2.06}, "barrier_rests_on_an_extended_curve_in": "HSE06, DD-r²SCAN, HISS and r²SCAN", "Marcus's_barrier_eV": {"HSE06": 0.23, "DD-r²SCAN": 0.02, "HISS": 0.07, "r²SCAN": 0.17}, "absorbed_light_that_frees_the_carrier_eV": {"HSE06": 5.52, "DD-r²SCAN": 6.97, "HISS": 6.66, "r²SCAN": 5.1}, "direct_multiphonon_cross_section_at_300_K_cm²": {"HSE06": 1.5e-24, "DD-r²SCAN": 2.6e-20, "HISS": 1.5e-22, "r²SCAN": 7.3e-23}, "its_range_among_the_hybrids_in_decades": 4.2, "in_HSE06": {"coupling_eV_per_u½Å": 0.041, "coupling_taken_at": "C_Al–O_i(-2)", "Sommerfeld_factor_at_300_K": 0.011, "coefficient_at_300_K_cm³_per_s": 2.8e-17, "cross_section_cm²": {"150 K": "under 1e-24", "450 K": 5.1e-22}}}, "hole_capture": {"reaction": "C_Al–O_i(-2) + h⁺ → C_Al–O_i(-1)", "centre": "attractive", "energy_released_eV": {"HSE06": 6.12, "DD-r²SCAN": 7.05, "HISS": 6.77, "r²SCAN": 5.09}, "barrier_on_the_curves_eV": {"HSE06": "not found, as the level stops moving", "DD-r²SCAN": "not found, as the level stops moving", "HISS": "not found, as the level stops moving"}, "Marcus's_barrier_eV": {"HSE06": 0.33, "DD-r²SCAN": 0.79, "HISS": 0.66, "r²SCAN": 0.15}, "emitted_light_eV": {"HSE06": 2.59, "DD-r²SCAN": 3.18, "HISS": 2.79, "r²SCAN": 2.05}, "its_width_at_0_K_eV": {"HSE06": 0.66, "DD-r²SCAN": 0.67, "HISS": 0.68, "r²SCAN": 0.63}, "doubts_on_the_cross_section": "An attractive centre often captures much faster through its hydrogen-like states.", "direct_multiphonon_cross_section_at_300_K_cm²": {"r²SCAN": 4e-21}, "in_HSE06": {"coupling_eV_per_u½Å": 0.066, "coupling_taken_at": "C_Al–O_i(-2)", "Sommerfeld_factor_at_300_K": 31.0}}, "agreement_between_methods": {"the_level_lies": {"in the gap's upper half": "HSE06, DD-r²SCAN, HISS and r²SCAN"}, "the_electron's_capture_is": {"not inverted": "HSE06, DD-r²SCAN, HISS and r²SCAN"}, "the_hole's_capture_is": {"inverted": "HSE06, DD-r²SCAN, HISS and r²SCAN"}, "range_of_λ_among_the_hybrids_as_percent_of_its_mean": 6}, "atoms_in_HSE06": {"orbital_that_takes_the_carrier": "By Löwdin's projections at x = 0.43 and one k-point, which can make like atoms differ, it has 46% on C1 (mostly p), 20% on O3 (mostly p), 12% on O1 (mostly p) and 6% on O2 (mostly p), and 1% on the half of the atoms that is furthest from the defect.", "bonds_and_near_distances_that_change_most_Å_from_-1_to_-2": ["O3–C1 1.385 → 2.365", "O3–Al2 2.160 → 1.866", "O3–Al1 2.050 → 1.788", "O7–Al1 1.916 → 2.169", "Al3–O3 1.973 → 1.780", "O2–Al4 2.224 → 2.040"], "columns": "atom | place at x = 0, in Å from the defect's middle | move to x = 1, in Å | moments at x = 0 and 1, in μB | Bader charges likewise", "nearest_atoms": ["O1 | 0.38 -0.33 0.28 | 0.02 0.07 0.75 | 0.00 0.13 | -1.19 -1.24", "C1 | -0.38 0.33 -0.28 | 0.40 0.05 0.44 | 0.00 0.52 | 2.25 1.69", "O2 | -0.71 1.51 0.27 | 0.14 0.05 0.15 | 0.00 0.11 | -1.49 -1.50", "O3 | -1.08 -0.02 -1.42 | -0.13 -0.14 -0.36 | 0.00 0.08 | -1.45 -1.67", "O4 | -0.90 -1.98 0.60 | 0.06 0.03 -0.11 | 0.00 0.00 | -1.69 -1.70", "O5 | 2.48 -0.27 0.51 | 0.01 0.00 -0.01 | 0.00 0.00 | -1.68 -1.69", "O6 | 1.11 1.25 -1.82 | 0.00 -0.01 0.03 | 0.00 0.06 | -1.68 -1.67", "Al1 | -2.09 -1.66 -0.70 | 0.14 0.15 -0.16 | 0.00 0.01 | 2.59 2.59", "Al2 | 0.48 -0.14 -2.91 | -0.12 0.00 0.11 | 0.00 0.01 | 2.59 2.59", "Al3 | -2.04 1.29 -2.54 | 0.01 -0.07 0.00 | 0.00 0.00 | 2.59 2.58", "Al4 | 0.38 2.65 1.83 | 0.00 0.02 0.02 | 0.00 0.01 | 2.58 2.58", "O7 | -2.97 -2.90 0.46 | 0.03 0.03 0.04 | 0.00 0.00 | -1.72 -1.72"]}, "curves_in_HSE06": {"columns": "x | Q in u½Å | the cell's energy in eV above its own minimum, of C_Al–O_i(-1) | of C_Al–O_i(-2). Brackets mark a point that the curve leaves out, as one charge's electrons are changing their state there or before it, and a dash one that wasn't obtained.", "points": ["-0.30 | -1.42 | 2.669 | –", "-0.24 | -1.14 | 1.453 | –", "-0.17 | -0.81 | 0.628 | –", "-0.13 | -0.59 | 0.297 | (3.036)", "0.00 | 0.00 | 0.000 | (2.659)", "0.14 | 0.67 | 0.213 | (2.561)", "0.29 | 1.35 | 0.644 | 2.209", "0.43 | 2.02 | 1.131 | 1.471", "0.57 | 2.69 | 1.616 | 0.824", "0.71 | 3.37 | 2.098 | 0.366", "0.86 | 4.04 | 2.594 | 0.093", "1.00 | 4.71 | 3.135 | 0.000", "1.18 | 5.55 | 3.916 | 0.150", "1.35 | 6.37 | 4.855 | 0.615", "1.52 | 7.18 | 5.951 | 1.417", "1.70 | 7.99 | (7.317) | 2.626"]}, "host_crystal": {"primitive_cell_Å": ["-4.7596 0.0000 0.0000", "2.3798 -4.1219 0.0000", "-2.3798 1.3740 4.3321"], "supercell_matrix": [[-2, -3, -1], [0, 2, -1], [3, 0, -1]], "nearest_image_Å": 12.7, "means_over_directions_in_r²SCAN": {"optical_permittivity": 3.1, "static_permittivity": 10.1, "mean_longitudinal_optical_phonon_meV": 108}, "masses_of_one_band_and_valley_in_HSE06": {"electron": {"density_of_states": 0.38, "harmonic_mean": 0.38}, "hole": {"density_of_states": 2.1, "harmonic_mean": 0.9}}}, "notes_on_the_results": {"notes_with_values_in_HSE06_unless_they_name_another_method": ["C_Al–O_i(-2) is never the lowest charge (a negative U), by at least 0.70 eV: -1 and -3 are equal at 5.43 eV from the valence band's edge.", "In HSE06, DD-r²SCAN and HISS the level stops moving along the line before it reaches the valence band. An excited state, which an extended curve may follow, or other motions could still take it there, so this doesn't show that holes are captured slowly.", "In HSE06, DD-r²SCAN, HISS and r²SCAN an atom moves by over 0.6 Å, so one straight vibration describes the change only roughly.", "In DD-r²SCAN and HISS the carrier changes its orbital on the defect between the minima. The curves keep to one orbital, so barriers beyond that change are less sure."]}, "run_times": ["HSE06 relaxation and search for lower electronic states in our DFT code, 3 runs (191 atoms): 19 to 32 s each on one H100.", "HSE06 in our DFT code: both charges' relaxations, the points of both curves, and the searches for lower electronic states (191 atoms): 172 s on one H100.", "HSE06 relaxation of the perfect supercell, and band edges in the primitive cell, in our DFT code (190 atoms): 22 s on one H200.", "HSE06 electron–phonon couplings with the band edges in our DFT code (191 atoms): 73 s on one H100.", "DD-r²SCAN in our DFT code: both charges' relaxations, the points of both curves, and the searches for lower electronic states (191 atoms): 261 s on one H100.", "DD-r²SCAN relaxation of the perfect supercell, and band edges in the primitive cell, in our DFT code (190 atoms): 14 s on one H200.", "HISS in our DFT code: both charges' relaxations, the points of both curves, and the searches for lower electronic states (191 atoms): 227 s on one H100.", "HISS relaxation of the perfect supercell, and band edges in the primitive cell, in our DFT code (190 atoms): 28 s on one H200.", "r²SCAN in our DFT code: both charges' relaxations, the points of both curves, and the searches for lower electronic states (191 atoms): 670 s on 32 vCPUs (Intel Xeon 6975P-C).", "r²SCAN relaxation of the perfect supercell, and band edges in the primitive cell, in our DFT code (190 atoms): 12 s on 32 vCPUs (AMD EPYC)."]}